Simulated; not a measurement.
{"formula": "Tl2BaWF8", "space_group": "P-1", "property": "orbital make-up of the electronic states", "method": {"name": "r²SCAN+U (U = 3 eV on W), with Löwdin's projections of the states", "program": "our DFT code", "known_error": "In our tests on eleven compounds of Cr to Ni, VASP's U, which acts on other orbitals than our DFT code's, gave the d states 1 to 9 points more of the valence edge, in one made the lowest empty state another band's, and moved the d states' centre up by up to 0.4 eV and the anion's p down by up to 0.6 in the five where those were compared, while another choice of orbitals often changes a share by 10 to 60% of itself."}, "notes": ["Our DFT code projects the states on free atoms' orbitals, made orthogonal by Löwdin's method, and our own script averages over energy, so counts and shares are approximate.", "A shell's centre is the mean energy of the middle 80% of its filled states, over all its element's atoms, and its marks are the means around their 10% and 90% points. Its count includes its share of the bonds, so a formally empty shell has one too.", "What a shell has below the lowest energy that is counted, as in the 2s bands of N, O and F, is left out, so its count can be short.", "Energies are from the valence-band top, and states are counted down to −12 eV, or −17 for Tl 6s and Ba 5p. A shell may have gaps between its marks, so its centre is a mean and needn't be a level. Weight in a distant band can pull a mark far out, and the centre too.", "The U lowers the filled states of the shell that it acts on and raises the empty ones, so these figures depend on its size.", "The shares of the highest filled and the lowest empty state are means over any states that are degenerate with them. Those within 0.3 eV can differ, since a flatter band nearby can outweigh that state.", "The rest of the states lies in shells that aren't named, such as most elements' outer s, or in no orbital, as between the atoms. Most metals' empty p shells aren't projected on, so their neighbours' counts and shares take in part of that weight.", "The empty d shell of Ba is projected on for the shares, and not for the counts.", "The d shell of Ba is wide enough to take in part of the neighbours' states, so its weight in the filled states can be too high.", "These states are calculated without spin–orbit coupling, which would split Ba 5p, Tl 6p and W 5d.", "The remaining notes are on the crystal's structure and ground state.", "The gap in r²SCAN+U may be too narrow, but a U on Mo or W can also open a gap in a crystal that is really a metal.", "The magnetic orders were compared without spin–orbit coupling, which is strong on W, and can change which is lowest.", "r²SCAN+U can choose the wrong magnetic order, or give one to a crystal that really has none."], "caution": "The crystal's structure or ground state is in some doubt; see the notes after the results.", "values": {"filled_shells": {"Tl 6s": {"electrons_per_atom": 1.9, "centre_eV": -3.34, "lower_mark_eV": -6.0, "upper_mark_eV": -1.6}, "Tl 6p": {"electrons_per_atom": 0.4, "centre_eV": -4.32, "lower_mark_eV": -6.6, "upper_mark_eV": -1.9}, "Ba 5p": {"electrons_per_atom": 5.9, "centre_eV": -11.43, "lower_mark_eV": -11.6, "upper_mark_eV": -10.5}, "W 5d": {"electrons_per_atom": 3.3, "centre_eV": -3.87, "lower_mark_eV": -6.8, "upper_mark_eV": 0.0}, "F 2p": {"electrons_per_atom": 5.6, "centre_eV": -4.45, "lower_mark_eV": -6.4, "upper_mark_eV": -2.9}}, "shares_within_0.3_eV_of_the_valence_band_top_percent": {"W 5d": 62, "F 2p": 32, "Tl 6p": 2, "Tl 6s": 2, "the rest": 2}, "shares_within_0.3_eV_of_the_conduction_band_bottom_percent": {"W 5d": 74, "F 2p": 17, "Tl 6p": 6, "Ba 5d": 1, "the rest": 3}, "shares_of_the_highest_filled_state_percent": {"W 5d": 61, "F 2p": 33, "Tl 6s": 2, "Tl 6p": 2, "the rest": 2}, "shares_of_the_lowest_empty_state_percent": {"W 5d": 48, "Tl 6p": 31, "F 2p": 12, "Ba 5d": 4, "the rest": 5}}, "structure": {"cell": {"a": 4.452, "b": 6.416, "c": 7.983, "alpha": 90.32, "beta": 91.21, "gamma": 95.29}, "sites": [["Tl", "2i", 0.4905, 0.5133, 0.256], ["Ba", "1a", 0, 0, 0], ["W", "1b", 0, 0, 0.5], ["F", "2i", 0.0729, 0.8068, 0.302], ["F", "2i", 0.1059, 0.8239, 0.6904], ["F", "2i", 0.379, 0.1761, 0.5066], ["F", "2i", 0.5129, 0.237, 0.9953]], "relaxed_in": "r²SCAN+U (U = 3 eV on W)", "starting_structure": "a calculated one from the Alexandria database"}, "ground_state": {"method": "r²SCAN+U", "program": "our DFT code", "energy_above_hull_meV_per_atom": 50, "magnetic_order": "antiferromagnetic"}, "notes_on_the_results": {"notes": ["The highest energy at which Ba 5p holds most of the states is −11.26 eV, and the next band begins 0.90 eV above that.", "The remaining notes are on the crystal's structure and ground state.", "The electrons with a U may settle in several states, and this is the lowest that a search found in this cell."]}, "run_times": {"this_property": ["Our DFT code, r²SCAN+U single point with density of states, 2 runs (24 atoms, 4×4×4 k-mesh, 504-point k-mesh for the density of states, spin-polarised): 2.5 to 3.7 min each on 16 vCPUs (Intel Xeon).", "Of these, the runs added for the analysis of the shells (methods run: r²SCAN+U) used 59 vCPU-minutes.", "Of these, the runs added for the analysis of the band edges (methods run: r²SCAN+U) used 40 vCPU-minutes.", "A calculation may also rest on runs that weren't added for it."]}}